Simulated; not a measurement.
{"property": "capture of carriers at a defect's level", "host": "wurtzite ZnO", "formula": "ZnO", "space_group": "P6_3mc", "defect": "Na on a site of Zn next to Na on a site of Zn", "symbol": "Na_Zn–Na_Zn", "level": "(-1/-2)", "series": ["Capture at the levels of Na_Zn–Na_Zn in wurtzite ZnO", "Capture at the (-1/-2) level of Na_Zn in wurtzite ZnO, alone and with a neighbouring defect"], "method": "Every value is calculated by DFT, and not measured, in our plane-wave PAW DFT code. Each is under its method's name: the screened hybrid HSE06; DD-r²SCAN, which is r²SCAN with a share of 1/ε∞ = 0.229 of unscreened exact exchange; the middle-range hybrid HISS; or plain r²SCAN, whose gap is too narrow. The cell has 140 sites, on r²SCAN's lattice, with one mean-value k-point and smooth cutoffs centred on 510 eV (HSE06 and HISS) and 540 eV (DD-r²SCAN and r²SCAN). Each charge's start came from a search of many sites, shapes and spins in r²SCAN and HSE06, on an earlier build. HSE06 relaxed those starts. To find two states that a downhill path joins, one charge's structure is then given the other charge and relaxed. Each method relaxed both states at those spins, and followed each along the line through the minima, with closed shells kept unpolarised. Lower electronic states were searched for at both minima's structures, and not at the other points. The points take a looser SCF tolerance than the default, which moved a test's energy by under 0.2 meV. Where the carrier leaves its orbital on the defect, the difference of the two curves is extended as a straight line. Levels have Kumagai and Oba's correction (Phys. Rev. B 89, 195205), and count from that method's own band edges. The ions beyond the cell are added, as a second vibration that a point charge displaces, to the relaxation energies, Huang–Rhys factors, light, barriers and cross-sections. Cross-sections follow Alkauskas, Yan and Van de Walle (Phys. Rev. B 90, 075202), on each method's anharmonic curves. All take HSE06's electron–phonon coupling with the bands within 26 meV of the edge, uncorrected for the cell's charge, and a point charge's Sommerfeld factor at HSE06's harmonic mean mass. That analysis is by our own code. There is no spin–orbit coupling, dispersion term, vibrational entropy or narrowing of the gap by vibrations.", "lab_check": {"result": "This kind missed most of the marks that were set before it was compared with measurements. Only its levels passed. The figures are HSE06's, mostly for Si, Ge and GaN, and no gate oxide or silicon nitride was checked.", "levels": "Passed in HSE06 and DD-r²SCAN, and missed in the other two. 55 of 57 were found, and missed by 0.13 eV on average (10% of the gap), and by up to 0.67. DD-r²SCAN's missed by 0.13, HISS's by 0.18 and r²SCAN's by 0.28. Differences within a host missed by 0.14 eV, which is 90% of their mean size, though those over 0.2 eV had the right sign in 93% of pairs. The only three in oxides (Ga₂O₃ and ZnO) were all about 0.4 eV too shallow (34 to 71% of their depth). HSE06's gaps of GaN and AlN are 8% too narrow, and the other hybrids' 5 to 16% too wide. Oxides' gaps may be further off.", "relaxation_energies": "Missed. 20 were too large by 0.17 eV on average (53% of the measured mean), as an offset and not a factor, and the other hybrids' were larger still. In GaN about 0.07 eV of that comes from how the measured ones are defined. Changes within a host were good to 28%, and those over 0.1 eV had the right sign in 96% of pairs. Ten phonon energies were 37% too low, largely as they leave out the ions beyond the cell.", "light": "Missed. All 16 energies were too low, by 0.45 eV on average (17%; DD-r²SCAN's missed by 12% and HISS's by 11%) and by up to 1.3 in ZnO, though changes over 0.2 eV within a host all had the right sign. Ten widths in GaN were within 11% on average, but their order was unreliable.", "cross_sections": "Missed badly. 30 of 44 got a value. The 16 that release under three times their relaxation energy were off by a median factor of 10, and by up to 10⁵. The other 14 were off by a median factor of about 6,000, and by up to 10¹⁰ or more, nearly all too low, as were all 7 at attractive centres.", "barriers": "Missed. The cross-sections' own had a value for only 11, which missed by 0.02 eV on average, or as much as their size. Of the 16 classical barriers on the curves, 8 were under 0.1 eV, and the rest were 0.12 to 2.3 eV. So a high barrier or a small cross-section here doesn't show that the real capture is slow."}, "known_error": "A random sample, of 69 levels of 25 defects, was repeated in HSE06 in a cell about twice as large, at one k-point. In gaps over 2 eV the levels moved by 0.3% of the gap on average, the relaxation energies by 1.5% of their mean and the barriers by 5% of theirs. In narrower gaps those were 1.3%, 7% and 27%, the last mostly in a few cases. Cross-sections typically moved under twofold, but at worst by over 10⁵ (in Ge). By the later, fuller set of those repeats, about one in nine distances between the minima, and one in seven Huang–Rhys factors, moved by 10% or more. Searching 26 crossings in all coordinates changed their barriers by about 20% of their mean, and lowered 5 by over 0.1 eV. In a small cell, VASP's HSE06 repeated 172 sums of the two relaxation energies to 0.3% of their mean in the wider gaps, and to 0.5% in the narrower. In one more it ended in another electronic state, and was 55% higher. A barrier that rests on an extended curve is rough. Searching 61 defects again, with three times the random moves, found a lower state at 7 of their 183 stable charges (4%).", "definitions": "Q is the mass-weighted distance along the straight line from the higher charge's minimum (x = 0) to the lower's (x = 1). A charge's relaxation energy is its energy at the other's structure above its own minimum. Its phonon energy is from the cell's curvature along Q about that minimum, and its Huang–Rhys factor counts the phonons in its relaxation. A barrier on the curves is the least classical energy at which the two states meet, with the carrier at its band's edge. Tunnelling or a crossing off the line can make a real activation energy far lower, and a repulsive centre's field adds to it. Marcus's is (released − λ)²/4λ, for the mean relaxation energy λ, where the two are within twofold. A capture is inverted if it releases more than the final charge's relaxation energy. Light's energies are vertical ones, between the level and that band's edge. They're given where they lie in the gap and both charges keep the carrier on the defect, and don't show that it glows. A width is at half height, for a Gaussian. It takes one vibration along the line for all those in the cell, and so is narrower than they would give wherever soft and stiff ones both take part. A cross-section is for direct capture by many phonons alone, into one final structure, and is the coefficient over √(3kT/m), with the density-of-states mass. It leaves out capture through excited or hydrogen-like states, other vibrations, Auger capture and light, so a real one can be far larger. The carrier is taken to be in its band, though many oxides trap holes by themselves. A host's atom between the sites, with an empty site beside it, has sometimes just swung aside by about 1 Å, with its bonds whole. A small v is a vacancy.", "notes_with_values_in_HSE06_unless_they_name_another_method": ["Some of these results are doubtful; see the notes after them."], "band_gap_eV": {"HSE06": 2.54, "DD-r²SCAN": 3.35, "HISS": 3.46, "r²SCAN": 1.26}, "level_above_valence_band_eV": {"HSE06": 1.05, "DD-r²SCAN": 1.58, "HISS": 1.61, "r²SCAN": 0.48}, "distance_between_the_minima_u½Å": {"HSE06": 2.59, "DD-r²SCAN": 2.68, "HISS": 2.69, "r²SCAN": 0.58}, "longest_move_of_an_atom_Å": {"HSE06": 0.16, "DD-r²SCAN": 0.17, "HISS": 0.18, "r²SCAN": 0.04}, "part_of_each_relaxation_energy_from_ions_beyond_the_cell_eV": 0.21, "states": [{"charge": -1, "net_spin_μB": 1, "structure_in_HSE06": "One Na lies on a 4-fold site of Zn, with 4 O at 2.15 to 2.24 Å. One Na lies on a 4-fold site of Zn, with 4 O at 2.14 to 2.27 Å. Those two atoms are 3.22 Å apart.", "relaxation_is_a_rough_one_from_an_extended_curve_in": "HSE06", "relaxation_energy_eV": {"HSE06": 0.65, "DD-r²SCAN": 0.8, "HISS": 0.91, "r²SCAN": 0.23}, "phonon_energy_meV": {"HSE06": 25, "DD-r²SCAN": 26, "HISS": 28, "r²SCAN": 22}, "Huang_Rhys_factor": {"HSE06": 21.0, "DD-r²SCAN": 26.0, "HISS": 28.0, "r²SCAN": 3.9}}, {"charge": -2, "net_spin_μB": 0, "structure_in_HSE06": "One Na lies on a 4-fold site of Zn, with 4 O at 2.13 to 2.22 Å. One Na lies on a 4-fold site of Zn, with 4 O at 2.16 to 2.19 Å. Those two atoms are 3.21 Å apart.", "relaxation_energy_eV": {"HSE06": 0.87, "DD-r²SCAN": 0.95, "HISS": 1.03, "r²SCAN": 0.24}, "phonon_energy_meV": {"HSE06": 30, "DD-r²SCAN": 31, "HISS": 33, "r²SCAN": 26}, "Huang_Rhys_factor": {"HSE06": 25.0, "DD-r²SCAN": 27.0, "HISS": 28.0, "r²SCAN": 4.1}}], "electron_capture": {"reaction": "Na_Zn–Na_Zn(-1) + e⁻ → Na_Zn–Na_Zn(-2)", "centre": "repulsive", "energy_released_eV": {"HSE06": 1.5, "DD-r²SCAN": 1.77, "HISS": 1.85, "r²SCAN": 0.78}, "barrier_on_the_curves_eV": {"HSE06": 0.09, "DD-r²SCAN": 0.15, "HISS": 0.14, "r²SCAN": 0.26}, "Marcus's_barrier_eV": {"HSE06": 0.18, "DD-r²SCAN": 0.23, "HISS": 0.2, "r²SCAN": 0.32}, "emitted_light_eV": {"HSE06": 0.63, "DD-r²SCAN": 0.82, "HISS": 0.82, "r²SCAN": 0.54}, "its_width_at_0_K_eV": {"HSE06": 0.44, "DD-r²SCAN": 0.45, "HISS": 0.47, "r²SCAN": 0.29}, "absorbed_light_that_frees_the_carrier_eV": {"DD-r²SCAN": 2.57, "HISS": 2.76, "r²SCAN": 1.01}, "doubts_on_the_cross_section": "The coupling along the line is very weak, as it is where symmetry forbids it, so other vibrations, or a band just past the edge, may carry the capture.", "direct_multiphonon_cross_section_at_300_K_cm²": {"HSE06": 1.5e-21, "DD-r²SCAN": 3.6e-22, "HISS": 4e-22, "r²SCAN": 1.5e-22}, "its_range_among_the_hybrids_in_decades": 0.6, "in_HSE06": {"coupling_eV_per_u½Å": 0.0014, "coupling_taken_at": "Na_Zn–Na_Zn(-1)", "Sommerfeld_factor_at_300_K": 0.017, "coefficient_at_300_K_cm³_per_s": 3.5e-14, "cross_section_cm²": {"150 K": 1.3e-22, "450 K": 5.2e-21}, "its_activation_energy_near_300_K_eV": 0.09}}, "hole_capture": {"reaction": "Na_Zn–Na_Zn(-2) + h⁺ → Na_Zn–Na_Zn(-1)", "centre": "attractive", "energy_released_eV": {"HSE06": 1.05, "DD-r²SCAN": 1.58, "HISS": 1.61, "r²SCAN": 0.48}, "barrier_rests_on_an_extended_curve_in": "HSE06, DD-r²SCAN, HISS and r²SCAN", "barrier_on_the_curves_eV": {"HSE06": 0.08, "DD-r²SCAN": 0.27, "HISS": 0.17, "r²SCAN": 0.07}, "Marcus's_barrier_eV": {"HSE06": 0.03, "DD-r²SCAN": 0.14, "HISS": 0.1, "r²SCAN": 0.07}, "emitted_light_eV": {"DD-r²SCAN": 0.78, "HISS": 0.7, "r²SCAN": 0.25}, "its_width_at_0_K_eV": {"DD-r²SCAN": 0.38, "HISS": 0.43}, "absorbed_light_that_frees_the_carrier_eV": {"HSE06": 1.92, "DD-r²SCAN": 2.53, "HISS": 2.64, "r²SCAN": 0.72}, "doubts_on_the_cross_section": "A value over 2.5e-14 cm² passes what s-wave scattering allows at 300 K, so it only shows that the capture is very fast.", "direct_multiphonon_cross_section_at_300_K_cm²": {"HSE06": 5.4e-14, "DD-r²SCAN": 7.5e-16, "HISS": 5.3e-15, "r²SCAN": 9e-15}, "its_range_among_the_hybrids_in_decades": 1.9, "in_HSE06": {"coupling_eV_per_u½Å": 0.021, "coupling_taken_at": "Na_Zn–Na_Zn(-1)", "Sommerfeld_factor_at_300_K": 30.0, "coefficient_at_300_K_cm³_per_s": 4.8e-07, "cross_section_cm²": {"150 K": 6.8e-14, "450 K": 5.2e-14}, "its_activation_energy_near_300_K_eV": 0.0}}, "agreement_between_methods": {"the_level_lies": {"in the gap's lower half": "HSE06, DD-r²SCAN, HISS and r²SCAN"}, "the_lower_barrier_on_the_curves_is": {"neither, within 0.05 eV or both too high": "HSE06 and HISS", "the electron's": "DD-r²SCAN", "the hole's": "r²SCAN"}, "the_electron's_capture_is": {"inverted": "HSE06, DD-r²SCAN, HISS and r²SCAN"}, "the_hole's_capture_is": {"inverted": "HSE06, DD-r²SCAN, HISS and r²SCAN"}, "range_of_λ_among_the_hybrids_as_percent_of_its_mean": 24}, "atoms_in_HSE06": {"orbital_that_takes_the_carrier": "By Löwdin's projections at x = 0.5 and one k-point, which can make like atoms differ, it has 73% on O7 (mostly p), and 3% on the half of the atoms that is furthest from the defect.", "bonds_and_near_distances_that_change_most_Å_from_-1_to_-2": ["Zn2–O7 1.983 → 1.861", "O7–Zn3 1.983 → 1.861", "O7–Na2 2.274 → 2.159", "O7–Na1 2.245 → 2.131", "Zn1–O9 1.986 → 2.045", "O8–Zn3 1.957 → 2.016"], "columns": "atom | place at x = 0, in Å from the defect's middle | move to x = 1, in Å | moments at x = 0 and 1, in μB | Bader charges likewise", "nearest_atoms": ["Na1 | 0.00 -0.95 1.30 | 0.00 0.04 0.08 | 0.01 0.00 | 0.86 0.85", "Na2 | 0.00 0.95 -1.30 | 0.00 0.04 0.10 | 0.01 0.00 | 0.86 0.85", "O1 | 0.00 -1.11 -1.89 | 0.00 0.03 -0.01 | 0.00 0.00 | -1.34 -1.33", "O2 | 1.82 -1.91 0.68 | -0.01 -0.01 0.01 | 0.00 0.00 | -1.34 -1.33", "O3 | -1.81 -1.91 0.68 | 0.01 -0.01 0.01 | 0.00 0.00 | -1.34 -1.33", "O4 | -1.77 2.04 -1.88 | -0.01 0.01 -0.03 | 0.01 0.00 | -1.33 -1.33", "O5 | 1.77 2.04 -1.87 | 0.01 0.01 -0.04 | 0.01 0.00 | -1.33 -1.33", "O6 | 0.00 -0.83 3.50 | 0.00 -0.04 0.10 | 0.02 0.00 | -1.33 -1.33", "O7 | 0.00 1.27 0.95 | 0.00 -0.09 0.00 | 0.83 0.00 | -0.81 -1.37", "Zn1 | 0.00 1.02 4.01 | 0.00 0.00 -0.09 | 0.00 0.00 | 1.30 1.31", "Zn2 | -1.75 2.04 1.45 | 0.13 -0.08 -0.04 | 0.02 0.00 | 1.31 1.29", "Zn3 | 1.76 2.04 1.45 | -0.13 -0.07 -0.05 | 0.02 0.00 | 1.31 1.29", "O8 | 1.64 1.96 3.40 | 0.02 0.01 0.02 | 0.01 0.00 | -1.30 -1.31", "O9 | 0.00 1.03 6.00 | 0.00 0.00 -0.03 | 0.00 0.00 | -1.31 -1.31"]}, "curves_in_HSE06": {"columns": "x | Q in u½Å | the cell's energy in eV above its own minimum, of Na_Zn–Na_Zn(-1) | of Na_Zn–Na_Zn(-2). Brackets mark a point that the curve leaves out, as one charge's electrons are changing their state there or before it, and a dash one that wasn't obtained.", "points": ["-2.38 | -6.18 | 2.588 | 5.952", "-1.72 | -4.47 | 1.390 | 4.169", "-1.11 | -2.89 | 0.593 | 2.673", "-0.54 | -1.40 | 0.141 | 1.494", "0.00 | 0.00 | 0.000 | 0.661", "0.25 | 0.65 | 0.030 | 0.380", "0.50 | 1.30 | 0.119 | 0.173", "0.75 | 1.95 | 0.254 | 0.044", "1.00 | 2.59 | (0.386) | 0.000", "1.45 | 3.76 | (0.625) | 0.151", "1.89 | 4.89 | (1.096) | 0.615", "2.32 | 6.01 | – | 1.416", "2.75 | 7.14 | – | 2.619"]}, "repeats": {"HSE06_in_72_sites_at_one_k_point": {"note": "A relaxation energy is a rough one, from an extended curve.", "level_above_valence_band_eV": 1.09, "distance_u½Å": 2.46, "relaxation_energies_eV": [0.7, 0.86], "barriers_eV": {"electron": 0.08, "hole": 0.06}}, "HSE06_in_280_sites_at_one_k_point": {"note": "A relaxation energy is a rough one, from an extended curve.", "level_above_valence_band_eV": 1.06, "distance_u½Å": 2.78, "relaxation_energies_eV": [0.69, 0.89], "barriers_eV": {"electron": 0.08, "hole": 0.06}, "cross_sections_at_300_K_cm²": {"electron": 4.5e-21, "hole": 7.5e-14}}}, "host_crystal": {"primitive_cell_Å": ["3.2354 0.0000 0.0000", "-1.6177 2.8020 0.0000", "0.0000 0.0000 5.2115"], "supercell_matrix": [[2, 4, -1], [1, -3, -1], [-4, -3, -1]], "nearest_image_Å": 12.4, "means_over_directions_in_r²SCAN": {"optical_permittivity": 4.36, "static_permittivity": 9.08, "mean_longitudinal_optical_phonon_meV": 70}, "masses_of_one_band_and_valley_in_HSE06": {"electron": {"density_of_states": 0.25, "harmonic_mean": 0.25}, "hole": {"density_of_states": 1.7, "harmonic_mean": 0.7}}}, "notes_on_the_results": {"notes_with_values_in_HSE06_unless_they_name_another_method": ["In the search for starts this pair at -2 lay above its separated parts at every Fermi level, so there it isn't bound, and would last only while they can't move.", "In r²SCAN the carrier's orbital reaches across much of the cell, so its values may depend on the cell's size."]}, "run_times": ["HSE06 relaxation and search for lower electronic states in our DFT code, 3 runs (140 atoms): 18 to 30 s each on one H100.", "HSE06 in our DFT code: both charges' relaxations, the points of both curves, and the searches for lower electronic states, 3 runs (72 to 280 atoms): 106 to 619 s each on one H100.", "HSE06 relaxation of the perfect supercell, and band edges in the primitive cell, in our DFT code, 3 runs (72 to 280 atoms): 13 to 17 s each on one H200.", "HSE06 electron–phonon couplings with the band edges in our DFT code, 2 runs (140 to 280 atoms): 126 to 422 s each on one H100.", "DD-r²SCAN in our DFT code: both charges' relaxations, the points of both curves, and the searches for lower electronic states (140 atoms): 259 s on one H100.", "DD-r²SCAN relaxation of the perfect supercell, and band edges in the primitive cell, in our DFT code (140 atoms): 17 s on one H200.", "HISS in our DFT code: both charges' relaxations, the points of both curves, and the searches for lower electronic states (140 atoms): 264 s on one H100.", "HISS relaxation of the perfect supercell, and band edges in the primitive cell, in our DFT code (140 atoms): 26 s on one H200.", "r²SCAN in our DFT code: both charges' relaxations, the points of both curves, and the searches for lower electronic states (140 atoms): 609 s on 32 vCPUs (Intel Xeon 6975P-C).", "r²SCAN relaxation of the perfect supercell, and band edges in the primitive cell, in our DFT code (140 atoms): 12 s on 32 vCPUs (AMD EPYC).", "HSE06 search for the two states' crossing in all coordinates, in our DFT code, 2 runs (140 atoms): 279 to 488 s each on one H100."]}